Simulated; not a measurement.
{"material": "amorphous SiO₂/largely crystalline HfO₂ with an oxide layer of 75% Mg and 25% B", "family": "dipole layers between amorphous silica and largely crystalline hafnia", "design": {"dopant": "Mg", "codopant": "B", "share": 25}, "added_cations_1e14_per_cm2": {"B": 1.81, "Mg": 5.44}, "method": "Learned potentials made this structure. NEP89 quenched the two films, and PET-MAD relaxed them, and then, with every mass set to 25 u, melted the middle of the stack at 5000 K, held it at 3200 K for 4.5 ps, cooled it to 1400 K in 9 ps and then to 100 K, and relaxed it. r²SCAN at 500 eV (PAW, Γ point, dipole correction) then relaxed it for up to 12 steps, towards 0.12 eV/Å. Atoms tagged 0 stayed where the potentials put them, and those tagged 2 moved as one body. The undoped stacks' and crystalline oxides' values were calculated beforehand in the DFT code, with the same PAW files. A threshold shift is the vacuum step of a blank, which is the same stack with a layer of HfO₂, less this stack's.", "check_against_measurements": "This method missed its check: for six elements, differences between mean shifts were 0.32 V off, where 0.25 was allowed and predicting no change gives 0.44. That supports a large change's direction, and not its size. The other quantities are unchecked.", "limits": "There is no silicon channel, gate metal or fixed charge, and the layer was put at the interface by hand. The potentials have no explicit long-range electrostatics. PET-MAD's energies favour large dipoles more than r²SCAN's do, so it probably exaggerates differences between layers. The slab's free faces can set its gap. The melt's height is fixed by an assumed volume for each oxide, which the added thickness mostly repeats.", "note": "This is one small glass. Its step scatters from glass to glass by 0.6 to 1.2 V, depending on the layer, so only the mean of many is a prediction. A state's shares are as the DFT code divides it among the atoms, and another division would give other shares.", "zero_of_the_shifts": "The blank only adds HfO₂ to HfO₂, which should shift nothing, yet its vacuum step lies 0.26 ± 0.05 V from that of the stack with no layer, for an unknown cause. So the zero of these shifts is unsure by about that much, and those from the blank were mostly more negative than the measured ones. This layer's mean shift is negative from the blank and positive from the stack with no layer, so the calculation doesn't show which way it moves a threshold.", "threshold_shift_of_all_cells_V": {"mean": -0.248, "standard_error": 0.075, "cells": 127, "mean_from_the_stack_with_no_layer": 0.017}, "r2SCAN": {"vacuum_step_hafnia_less_silica_eV": -1.836, "slab_gap_eV": 3.152, "highest_filled_state_shares": {"O": 0.94, "Si": 0.04, "Hf": 0.01, "Mg": 0.01, "B": 0.0}, "lowest_empty_state_shares": {"O": 0.44, "Si": 0.0, "Hf": 0.56, "Mg": 0.0, "B": 0.0}, "threshold_shift_V": 0.541, "largest_force_left_eV_per_angstrom": 0.119, "dopants": {"B": {"effective_coordination_number": 2.96, "oxygen_bond_angstrom": 1.377, "share_of_its_oxygens_on_Si": 0.0, "share_of_its_oxygens_on_Hf": 0.67}, "Mg": {"effective_coordination_number": 4.31, "oxygen_bond_angstrom": 2.034, "share_of_its_oxygens_on_Si": 0.63, "share_of_its_oxygens_on_Hf": 0.37}}, "Si_O_Si_bridges": 41, "oxygens_on_one_Si": 14, "O_O_bonds": 0}, "structure_from_the_learned_potentials": {"cell_angstrom": [10.5, 10.5, 28.0], "elements": "O O Si O O O O Si O O O Si O O O Si O Si Si O O O O O O O Si O Si Si O O O Si O O Si O Si O Si O O O O Si O O Si O Si O O O O Si O O Si O O Si Si O O Si Si O Si Si O O O O Hf O O O O O O O O O Hf Hf O Hf Hf O O Hf O Hf O O O Hf O Hf Hf O O O O O O Hf Hf O O O Hf Hf O O Hf O Hf O O Hf O O O Hf O O O O Hf Hf O Hf O O O Hf O O O O Hf Hf Mg Mg O O O O O Mg O Mg B Mg O Mg O B O", "tags": "10001001100001100100101100100110101011111001100111110011100001001111001122121112221222121112211211212121222122111212121122221221111222112111212111111111111111111", "positions_angstrom": [[6.306, 9.122, 9.827], [10.329, 9.98, 5.348], [3.38, 1.358, 6.051], [6.757, 5.049, 8.245], [0.866, 9.3, 9.767], [6.169, 8.656, 5.548], [4.841, 9.188, 7.73], [3.013, 7.98, 13.191], [2.765, 4.616, 11.726], [3.032, 5.545, 5.123], [8.821, 7.913, 5.424], [7.364, 7.682, 6.091], [7.902, 3.769, 6.276], [8.344, 7.639, 10.26], [3.429, 2.049, 10.461], [0.332, 0.782, 6.166], [10.494, 8.426, 7.456], [4.237, 2.073, 9.031], [10.331, 9.633, 8.546], [9.469, 2.91, 8.272], [9.536, 4.229, 10.867], [4.723, 3.605, 8.872], [4.718, 5.805, 10.126], [5.335, 0.881, 9.215], [10.488, 4.592, 6.568], [1.016, 7.548, 5.157], [10.261, 3.445, 9.607], [3.54, 8.05, 5.785], [9.413, 3.357, 6.712], [3.386, 5.987, 11.108], [10.254, 2.555, 12.718], [0.295, 0.471, 7.77], [0.371, 2.104, 10.259], [10.304, 8.426, 5.826], [3.891, 6.838, 12.42], [1.853, 0.997, 5.731], [2.209, 8.66, 10.49], [7.852, 3.889, 12.914], [5.388, 9.307, 14.916], [10.142, 5.123, 13.433], [4.148, 1.679, 11.957], [9.912, 2.078, 5.844], [6.963, 6.157, 5.788], [6.689, 4.092, 10.595], [0.866, 4.533, 9.036], [3.625, 4.202, 5.889], [1.872, 6.428, 7.288], [2.385, 7.034, 10.311], [7.682, 8.564, 9.121], [3.504, 9.409, 9.824], [5.729, 4.706, 9.478], [2.367, 8.987, 12.08], [3.558, 1.579, 7.658], [3.666, 2.724, 5.2], [5.267, 2.922, 12.42], [4.935, 9.795, 9.215], [4.077, 8.81, 14.103], [4.324, 0.111, 5.584], [2.386, 6.914, 5.805], [5.187, 4.408, 6.257], [7.48, 7.823, 7.691], [8.893, 8.296, 11.665], [4.714, 9.126, 6.129], [2.556, 3.998, 7.113], [8.61, 9.893, 11.768], [9.464, 3.95, 12.533], [6.831, 3.138, 11.884], [6.365, 8.177, 15.491], [6.7, 4.818, 6.634], [1.29, 4.928, 7.524], [2.93, 2.087, 12.925], [8.762, 9.793, 8.928], [6.436, 5.694, 22.813], [1.186, 8.448, 21.052], [1.24, 5.715, 18.697], [1.178, 5.721, 20.861], [1.271, 9.94, 17.172], [9.178, 2.382, 15.592], [8.281, 7.545, 12.966], [4.69, 8.45, 21.04], [4.688, 0.475, 20.855], [6.436, 0.444, 22.808], [4.095, 3.078, 15.38], [2.934, 5.696, 22.806], [9.939, 9.568, 21.35], [8.184, 1.731, 22.445], [5.12, 1.939, 18.253], [8.185, 6.98, 22.442], [2.961, 8.602, 17.759], [1.49, 7.336, 17.114], [2.614, 1.392, 17.496], [4.686, 1.733, 22.439], [4.685, 3.199, 21.05], [3.607, 1.508, 19.253], [10.135, 6.963, 18.802], [9.936, 8.133, 22.877], [2.969, 4.405, 19.201], [8.296, 0.366, 18.767], [6.434, 8.136, 22.864], [4.61, 5.884, 18.75], [4.686, 6.985, 22.434], [8.241, 7.608, 17.467], [6.434, 2.885, 22.874], [6.622, 9.794, 19.054], [1.182, 3.196, 21.049], [9.933, 5.691, 22.813], [8.192, 8.445, 21.052], [7.853, 0.966, 15.343], [9.931, 4.315, 21.342], [9.932, 2.883, 22.87], [6.322, 4.433, 19.256], [8.174, 2.292, 18.264], [9.848, 3.328, 17.238], [2.932, 4.316, 21.342], [3.197, 9.976, 19.2], [2.939, 8.135, 22.863], [10.123, 8.442, 17.319], [9.939, 0.443, 22.821], [10.117, 7.095, 13.661], [6.436, 10.381, 14.158], [2.933, 2.884, 22.869], [2.939, 9.568, 21.338], [8.191, 0.469, 20.864], [4.687, 5.72, 20.857], [9.977, 4.446, 19.163], [1.184, 1.732, 22.441], [2.94, 0.444, 22.806], [0.837, 4.718, 16.898], [4.866, 0.296, 11.901], [0.262, 1.571, 17.751], [6.57, 3.359, 17.58], [6.436, 4.316, 21.344], [8.182, 3.192, 21.05], [1.183, 6.982, 22.441], [9.786, 9.653, 19.123], [6.418, 1.986, 16.044], [8.183, 5.719, 20.86], [8.288, 6.003, 18.741], [6.402, 6.902, 18.905], [4.565, 7.507, 17.374], [1.181, 0.473, 20.86], [8.26, 10.186, 16.806], [6.442, 9.568, 21.339], [6.425, 8.425, 17.469], [1.63, 2.798, 11.646], [1.787, 6.052, 15.6], [7.515, 1.717, 11.596], [1.786, 7.284, 14.034], [3.458, 5.26, 15.148], [10.464, 7.962, 11.902], [9.983, 7.95, 15.432], [9.454, 1.188, 11.447], [8.131, 4.665, 17.199], [6.72, 10.463, 12.062], [4.124, 4.329, 15.879], [4.428, 1.431, 16.313], [4.894, 4.64, 17.032], [3.618, 3.89, 13.526], [4.741, 9.977, 16.324], [1.334, 0.798, 17.465], [2.889, 7.042, 19.12]]}, "structure_after_r2SCAN": {"cell_angstrom": [10.5, 10.5, 28.0], "elements": "O O Si O O O O Si O O O Si O O O Si O Si Si O O O O O O O Si O Si Si O O O Si O O Si O Si O Si O O O O Si O O Si O Si O O O O Si O O Si O O Si Si O O Si Si O Si Si O O O O Hf O O O O O O O O O Hf Hf O Hf Hf O O Hf O Hf O O O Hf O Hf Hf O O O O O O Hf Hf O O O Hf Hf O O Hf O Hf O O Hf O O O Hf O O O O Hf Hf O Hf O O O Hf O O O O Hf Hf Mg Mg O O O O O Mg O Mg B Mg O Mg O B O", "tags": "10001001100001100100101100100110101011111001100111110011100001001111001122121112221222121112211211212121222122111212121122221221111222112111212111111111111111111", "positions_angstrom": [[6.325, 9.126, 9.839], [10.329, 9.98, 5.348], [3.38, 1.358, 6.051], [6.757, 5.049, 8.245], [0.879, 9.311, 9.767], [6.169, 8.656, 5.548], [4.841, 9.188, 7.73], [3.126, 7.92, 13.131], [2.869, 4.608, 11.686], [3.032, 5.545, 5.123], [8.821, 7.913, 5.424], [7.364, 7.682, 6.091], [7.902, 3.769, 6.276], [8.366, 7.625, 10.25], [3.454, 2.005, 10.441], [0.332, 0.782, 6.166], [10.494, 8.426, 7.456], [4.26, 2.065, 9.013], [10.331, 9.633, 8.546], [9.469, 2.91, 8.272], [9.559, 4.183, 10.865], [4.723, 3.605, 8.872], [4.755, 5.835, 10.046], [5.364, 0.877, 9.192], [10.488, 4.592, 6.568], [1.016, 7.548, 5.157], [10.288, 3.433, 9.588], [3.54, 8.05, 5.785], [9.413, 3.357, 6.712], [3.451, 5.988, 11.05], [10.296, 2.473, 12.673], [0.295, 0.471, 7.77], [0.436, 2.098, 10.211], [10.304, 8.426, 5.826], [4.038, 6.852, 12.313], [1.853, 0.997, 5.731], [2.215, 8.645, 10.491], [7.896, 3.788, 12.896], [5.569, 9.134, 14.821], [10.209, 5.026, 13.426], [4.182, 1.608, 11.923], [9.912, 2.078, 5.844], [6.963, 6.157, 5.788], [6.7, 4.083, 10.595], [0.876, 4.538, 9.038], [3.625, 4.202, 5.889], [1.872, 6.428, 7.288], [2.403, 7.023, 10.302], [7.697, 8.554, 9.119], [3.51, 9.4, 9.819], [5.746, 4.697, 9.467], [2.43, 8.964, 12.086], [3.558, 1.579, 7.658], [3.666, 2.724, 5.2], [5.33, 2.823, 12.367], [4.942, 9.792, 9.213], [4.177, 8.689, 14.108], [4.324, 0.111, 5.584], [2.386, 6.914, 5.805], [5.187, 4.408, 6.257], [7.48, 7.823, 7.691], [8.981, 8.244, 11.646], [4.714, 9.126, 6.129], [2.556, 3.998, 7.113], [8.7, 9.844, 11.765], [9.51, 3.871, 12.52], [6.887, 3.073, 11.829], [6.576, 8.003, 15.334], [6.7, 4.818, 6.634], [1.29, 4.928, 7.524], [2.978, 2.054, 12.888], [8.764, 9.796, 8.932], [6.794, 5.459, 22.645], [1.544, 8.213, 20.884], [1.588, 5.462, 18.529], [1.536, 5.486, 20.693], [1.622, 9.716, 17.055], [9.444, 2.096, 15.481], [8.405, 7.48, 12.951], [5.048, 8.215, 20.872], [5.046, 0.24, 20.687], [6.794, 0.209, 22.64], [4.319, 2.923, 15.276], [3.292, 5.461, 22.638], [10.297, 9.333, 21.182], [8.542, 1.496, 22.277], [5.457, 1.75, 18.079], [8.543, 6.745, 22.274], [3.317, 8.386, 17.582], [1.804, 7.104, 16.947], [2.892, 1.21, 17.408], [5.044, 1.498, 22.271], [5.043, 2.964, 20.882], [3.98, 1.271, 19.101], [10.473, 6.704, 18.676], [10.294, 7.898, 22.709], [3.319, 4.18, 19.04], [8.615, 0.174, 18.603], [6.792, 7.901, 22.696], [4.971, 5.694, 18.59], [5.044, 6.75, 22.266], [8.598, 7.37, 17.295], [6.792, 2.65, 22.706], [6.964, 9.572, 18.942], [1.54, 2.961, 20.881], [10.291, 5.456, 22.645], [8.55, 8.21, 20.884], [8.081, 0.734, 15.148], [10.289, 4.08, 21.174], [10.29, 2.648, 22.702], [6.699, 4.226, 19.078], [8.471, 2.1, 18.126], [10.165, 3.083, 17.084], [3.29, 4.081, 21.174], [3.555, 9.738, 19.035], [3.297, 7.9, 22.695], [10.496, 8.206, 17.224], [10.297, 0.208, 22.653], [10.252, 7.012, 13.597], [6.556, 10.219, 14.024], [3.291, 2.65, 22.701], [3.297, 9.333, 21.17], [8.549, 0.234, 20.696], [5.045, 5.485, 20.689], [10.333, 4.183, 19.001], [1.542, 1.497, 22.273], [3.298, 0.209, 22.638], [1.146, 4.479, 16.725], [4.895, 0.223, 11.86], [0.529, 1.302, 17.617], [6.908, 3.172, 17.372], [6.794, 4.082, 21.176], [8.54, 2.957, 20.882], [1.541, 6.747, 22.273], [10.1, 9.429, 18.931], [6.695, 1.838, 15.826], [8.541, 5.484, 20.692], [8.612, 5.769, 18.574], [6.765, 6.705, 18.757], [4.936, 7.31, 17.249], [1.539, 0.238, 20.692], [8.334, 9.996, 16.671], [6.8, 9.333, 21.171], [6.804, 8.239, 17.307], [1.708, 2.788, 11.585], [2.018, 5.83, 15.427], [7.564, 1.659, 11.487], [1.931, 7.114, 13.91], [3.748, 5.133, 15.046], [10.555, 7.882, 11.829], [10.228, 7.99, 15.299], [9.516, 1.139, 11.367], [8.487, 4.45, 17.012], [6.761, 10.38, 11.927], [4.414, 4.174, 15.757], [4.714, 1.264, 16.16], [5.24, 4.473, 16.87], [3.786, 3.814, 13.444], [4.985, 9.795, 16.257], [1.641, 0.569, 17.354], [3.221, 6.813, 18.935]]}, "run_times": ["melt and quench of 2 cells with the learned potential PET-MAD, 64 runs (161 atoms): 2,740 to 5,607 s each on 4 vCPUs (AMD EPYC, Intel Xeon).", "r²SCAN relaxation, 128 runs (161 atoms): 110 to 922 s each on 16 vCPUs (AMD EPYC, Intel Xeon).", "HSE06 single point, 4 runs (161 atoms): 529 to 701 s each on 16 vCPUs (AMD EPYC, Intel Xeon)."]}